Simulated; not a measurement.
{"formula": "GdZnGe", "space_group": "P6_3/mmc", "property": "Mössbauer parameters", "of": {"nucleus": "155Gd"}, "method": {"name": "r²SCAN", "program": "dft", "known_error": "In our tests its isomer shifts missed 17 measured ones by 0.02 mm/s on average, of a range of 0.7."}, "notes": ["The parameters are for atoms at rest. Velocities are for the γ ray of 86.5 keV. The coupling is eQVzz, for the ground level's tabulated quadrupole moment Q of +1270 mb (Stone, IAEA, INDC(NDS)-0833, 2021). A site's number counts its element's sites in the structure's order.", "The isomer shift is against a source in SmPd₃, from the density at the nucleus by a straight line that is fitted to the measured shifts of 17 sites. Thirteen of those sites are in closely related silicides, and none is in an oxide. In our tests on three metals, Vzz was 0.4 to 1.6 times the measured one.", "Spin–orbit coupling is left out, which can move the gradients at and beside Gd. In our tests it moved some heavy elements' by next to nothing, and Bi's in Bi₂Se₃ by over half.", "The gradients are those of the magnetic state, whose order, uneven filling of the orbitals or slight distortion can give a site a gradient or an asymmetry that the structure's symmetry forbids.", "The remaining notes are on the crystal's structure and ground state.", "r²SCAN can choose the wrong magnetic order in a metal."], "caution": "Some of these results are doubtful; see the notes after them.", "structure": {"cell": {"a": 4.216, "c": 16.045}, "sites": [["Gd", "2a", 0, 0, 0], ["Gd", "2b", 0, 0, 0.25], ["Zn", "4f", "1/3", "2/3", 0.1459], ["Ge", "4f", "1/3", "2/3", 0.6149]], "relaxed_in": "r²SCAN", "starting_structure": "a calculated one from the Materials Project"}, "values": {"sites": {"Gd1": {"isomer_shift_mm_per_s": 0.59, "quadrupole_coupling_mm_per_s": 0.1}, "Gd2": {"isomer_shift_mm_per_s": 0.55, "quadrupole_coupling_mm_per_s": 2.3, "Vzz_1e21_V_per_m2": 5.23, "asymmetry": 0.07, "Vzz_axis": "along c"}}, "mean_isomer_shift_mm_per_s": 0.57}, "ground_state": {"method": "r²SCAN", "program": "dft", "energy_above_hull_meV_per_atom": 0, "magnetic_order": "antiferromagnetic"}, "notes_on_the_results": {"notes": ["At Gd1, a coarser mesh of k-points changes the quadrupole coupling by 0.03 mm/s.", "So its gradient, in 10²¹ V/m², isn't given as a value: Vzz = +0.22 at 47° to its shortest bond (to Ge) and η = 0.36.", "No hyperfine field is given, since in our tests at Eu and Gd its contact part was 3 to 8 times the whole measured field.", "The remaining notes are on the crystal's structure and ground state.", "An estimate puts this formula's other structure higher. It rests on a stored DFT result in the DFT code's r²SCAN."]}, "run_times": {"this_property": ["r²SCAN single point with electric field gradients, 2 runs (24 atoms, spin-polarised): 65 s (180 k-points) and 1.9 min (396 k-points) on 16 vCPUs (AMD EPYC)."]}}